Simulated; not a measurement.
{"formula": "KNi2Se2", "space_group": "I4/mmm", "property": "magnetic ordering temperature, exchange couplings and magnons", "method": {"name": "r²SCAN linear response, with a classical Monte Carlo", "program": "The DFT code and UppASD 6.0.2"}, "notes": ["The spins are turned slightly, with all the electrons free to relax, and the energy is mapped on E = −Σ J e·e over pairs of unit vectors, so a positive J favours parallel spins.", "The Curie–Weiss temperature is much rougher than an ordering temperature, and can have the wrong sign where couplings compete.", "A coupling's neighbours are the number of such pairs that an atom of its first site has, on average.", "The remaining notes are on the crystal's structure and ground state.", "r²SCAN can give a metal moments that are too large, or that the real one lacks, and can choose the wrong order."], "caution": "Some of these results are doubtful; see the notes after them.", "structure": {"cell": {"a": 3.818, "c": 13.838}, "sites": [["K", "2a", 0, 0, 0], ["Ni", "4d", 0, 0.5, 0.25], ["Se", "4e", 0, 0, 0.3542]], "relaxed_in": "r²SCAN", "starting_structure": "a measured one from the Crystallography Open Database"}, "values": {"curie_temperature_K": 334, "mean_field_temperature_K": 771, "curie_weiss_temperature_K": 771, "model_keeps_the_order": true, "magnon_bandwidth_meV": 687, "spin_wave_stiffness_meV_Å2": 237, "exchange_stiffness_pJ_per_m": 2.2, "mean_spins_with_what_they_induce_μB": {"Ni": 1.18}, "chief_couplings": [{"pair": "Ni–Ni", "distance_Å": 2.7, "neighbours": 4, "J_meV": 60.1}, {"pair": "Ni–Ni", "distance_Å": 3.82, "neighbours": 4, "J_meV": -5.5}, {"pair": "Ni–Ni", "distance_Å": 5.4, "neighbours": 4, "J_meV": 3.5}, {"pair": "Ni–Ni", "distance_Å": 6.04, "neighbours": 8, "J_meV": -5.5}, {"pair": "Ni–Ni", "distance_Å": 7.43, "neighbours": 8, "J_meV": 0.5}]}, "measured": ["Measurements find no magnetic order, down to 1.8 K, from the magnetic susceptibility, on a powder (Neilson et al., arXiv:1208.3299, 2012)."], "ground_state": {"method": "r²SCAN", "program": "dft", "energy_above_hull_meV_per_atom": 39, "magnetic_order": "ferromagnetic"}, "notes_on_the_results": {"notes": ["In this calculation it is a metal. The moment on Se (0.21 μB) counts as induced, and not as a spin. Induced moments are by Hirshfeld's partitioning.", "All of one atom's couplings add up to: Ni +199 meV. The model fades them out between 12 and 24 Å, and each sum is of the faded ones, though the chief couplings are given whole.", "In the model this order is stable against every small turn, so no spiral, canting or other order lies lower.", "Moments this small change their size as they turn, which the model leaves out, so the temperatures may be wrong by a factor of two or more. Couplings that oppose this order cancel 31% of those that favour it. The Monte Carlo's figure is sensitive to errors in that share.", "The magnons are from linear spin-wave theory without anisotropy. Their stiffness is the geometric mean of three principal values that run from 100 to 360 meV Å². The higher magnons would be broadened by the electrons' spin flips. The model holds these small moments at a fixed size, so its magnons may be far off.", "The response is on a k-mesh of 1,125 points, with a smearing of 0.1 eV.", "A metal's distant couplings converge slowly. In our test on 142 metals of up to 16 atoms, by the force theorem, a k-mesh 1.5 times as fine, with the couplings faded out by 36 Å, changed the mean-field temperature by a median 1%. It changed those stiffnesses and magnon speeds that we would give as values by a median 3%, and one in ten by over 14%, and it reversed the order's stability against small turns in 9 of the metals."]}, "run_times": {"this_property": ["r²SCAN single point (5 atoms, 147 k-points, spin-polarised, light settings): 9 s on 4 vCPUs (AMD EPYC).", "r²SCAN single point with exchange couplings (5 atoms, 1,125 k-points, spin-polarised): 3.4 min on 8 vCPUs (Intel Xeon).", "UppASD, classical Heisenberg Monte Carlo temperature scan with the model's ground state and spin waves (2 spins and 1,150 couplings per cell, supercells of some thousands of spins): 4.2 min on 4 vCPUs (AMD EPYC).", "Together these used 45 vCPU-minutes."]}}